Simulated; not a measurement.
{"formula": "MgSe", "space_group": "P6_3mc", "property": "electric field gradients and quadrupole couplings", "method": {"name": "r²SCAN+rVV10", "program": "dft", "known_error": "In our tests on 74 crystals, 83 quadrupole couplings of various elements lay typically 10% from the measured ones, and within 25% four times in five, though small ones can be far off."}, "notes": ["The gradients are for atoms at rest. Vzz is the tensor's principal value of largest size. A coupling is the size of eQVzz/h, for the isotope's tabulated quadrupole moment Q (Stone, IAEA, INDC(NDS)-0833, 2021).", "The remaining notes are on the crystal's structure and ground state.", "A real form can lie above another if it is made at high pressure or temperature. DFT can also misrank two forms, as r²SCAN puts rutile above anatase, and hcp Co above bcc.", "The gap in r²SCAN+rVV10 is typically 20 to 30% too narrow, by our tests."], "structure": {"cell": {"a": 4.208, "c": 6.791}, "sites": [["Mg", "2b", "1/3", "2/3", 0], ["Se", "2b", "1/3", "2/3", 0.3787]], "relaxed_in": "r²SCAN+rVV10", "starting_structure": "a calculated one from the Materials Project"}, "values": {"sites": {"Mg": {"Vzz_1e21_V_per_m2": 0.096, "asymmetry": 0.0, "Vzz_axis": "along c (towards a neighbouring Se)", "isotope": "25Mg", "quadrupole_coupling_size_MHz": 0.461, "highest_NQR_line_MHz": 0.138}, "Se": {"Vzz_1e21_V_per_m2": -0.146, "asymmetry": 0.0}}}, "ground_state": {"method": "r²SCAN+rVV10", "program": "dft", "energy_above_hull_meV_per_atom": 19, "magnetic_order": "none"}, "notes_on_the_results": {"notes": ["The remaining notes are on the crystal's structure and ground state.", "The crystal lies 19 meV per atom above another structure of this formula, a measured one (COD 9008673) in space group Fm-3m."]}, "run_times": {"this_property": ["r²SCAN+rVV10 single point with electric field gradients (4 atoms, 486 k-points): 8 s on 4 vCPUs (Intel Xeon)."]}}